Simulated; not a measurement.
{"title": "ClF₃ breaking the Si–N back bond (to *NH) of (*N)₂(*NH)SiF, on amorphous Si₃N₄ with 4.3 F and 4.3 NH per nm², at site 2", "sort": "cleavage of a back bond", "process": "chemical etching, by neutral molecules or atoms in a vacuum, with no ions, light or solvent", "equation": "(*N)₂(*NH)SiF + ClF₃(g) → (*N)₂SiF₂ + *NH(ClF₂)", "notation": "A star marks an atom that is bound to the rest of the solid, a dot a dangling bond, and (g) one molecule or atom in the gas.", "surface": "amorphous Si₃N₄ with 4.3 F and 4.3 NH per nm². The values are those of this slab's site 2 alone, and a glass's other sites can differ widely, even with the same formula.", "molecules": ["ClF₃, chlorine trifluoride"], "series": [{"series": "A molecule breaks one of a surface atom's bonds (the proton's relay: none; the surface: amorphous Si₃N₄ with 4.3 F and 4.3 NH per nm²; the site: 2; the bond: to *NH (a back bond); the atom's end groups: F; the atom's bonds to the solid: 3)", "what_changes": "the etchant", "here": "ClF₃"}, {"series": "A molecule breaks one of a surface atom's bonds (the etchant: ClF₃; the proton's relay: none; the atom's end groups: F; the atom's bonds to the solid: 3; the kind of bond: one to the solid)", "what_changes": "the surface and its site, and where an atom has unlike bonds the one that breaks", "here": "amorphous Si₃N₄ with 4.3 F and 4.3 NH per nm²; site 2; (*N)₂(*NH)SiF; bond to *NH (a back bond)"}, {"series": "A molecule breaks one of a surface atom's bonds (the etchant: ClF₃; the proton's relay: none; the surface: amorphous Si₃N₄ with 4.3 F and 4.3 NH per nm²; the site: 2; the atom's end groups at first: F; the kind of bond: one to the solid; the earlier steps' gas: HF)", "what_changes": "the number of earlier steps on that atom", "here": "0, (*N)₂(*NH)SiF, bond to *NH (a back bond)"}], "method": {"slab": "The slab was cut from a glass that learned NEP potentials quenched from the melt, and that r²SCAN+rVV10 relaxed to zero stress. Its lower part is held, and the cut bonds there are capped with H. The learned PET-MAD-S 1.6 annealed both the glass and the slab's top, and r²SCAN+rVV10 then chose among several forms. For this record DFT relaxed all but the 39 held atoms of the slab's 95 (Si₃₁N₄₁H₁₈F₅), in a periodic cell of 10.73 by 10.87 Å at 87° (1.16 nm²) that is 22.5 Å high. The cell's sides and the held atoms' places were set beforehand, with our DFT code, another plane-wave PAW code.", "dft": "Plane-wave PAW DFT in VASP 6.6.1, with a cutoff of 500 eV, the Γ point alone, Gaussian smearing of 0.01 eV and a dipole correction. Each gas is one molecule in a box, at the same cutoff. The PAW datasets are VASP's Cl_h, F_GW_new, H_GW, N_GW_new and Si, whose projectors are applied in real space on slabs. Structures were converged on r²SCAN+rVV10's own forces, to 0.03 eV/Å unless a doubt says otherwise, by our optimiser, in which a learned potential only chooses the next point. Each energy is then a single point from a fresh start, with its total moment held at a whole number. Where a closed shell on a slab had orbitals that polarise easily, or a narrow gap, a start with opposed moments was tried too, and a triplet if that won, if the gap was narrow or, in r²SCAN+rVV10, if one atom had filled and empty levels close together. A molecule with a small gap was tried at other total moments. Other methods began from r²SCAN+rVV10's moments, and on a slab kept an open shell's total. The lowest state is given, and that search can miss a lower one. The values in HSE06-D3(BJ), rev-vdW-DF2 and RPBE are such single points on r²SCAN+rVV10's structures, and not those methods' own minima or saddles. RPBE has no dispersion term, so can put a state that dispersion binds, as it does a large adsorbed molecule, far too high. Short launches in RPBE start each run, seed its spins, and print the charges of r²SCAN+rVV10's orbitals, which they then hold still. Their energies and forces, of which VASP can warn, aren't used. HSE06's exact exchange is on VASP's coarser grid (PRECFOCK = Fast), which by an estimate puts about 1% of such cases off by 0.02 to 0.05 eV, or over 10% of a small value.", "search": "Paths were searched with the potential PET-MAD (PET-MAD-S 1.6, learned from r²SCAN without spin), with D3(BJ) added. From 2 choices of reacting atoms it relaxed 80 poses with the bonds half made, tried to climb from 3 of them to saddles, and drove the bonds from 26 other starts, and found 0 paths. A path, or another reaction altogether, may exist. Beside those counts, a second search from 23 new starts, with another learned potential, offered DFT no further path. Paths that begin after some other reaction were refused. Products with no other broken bond were also sought from every side of the bond. A further try sought open lines along which to lead the etchant to the bond, but none looked promising in PET-MAD, so DFT followed none.", "zero_point_terms": "They are harmonic, from the vibrations of 11 atoms at and around the reacting bonds, with all the others held. DFT's are from central differences of 0.03 Å, which soften the turning of an X–H, so that a free H₂'s or HF's reads up to about 200i cm⁻¹. "}, "known_errors": ["Where 17 saddles from the same search were set against experiments, mostly for small molecules on silicon and metals, r²SCAN+rVV10's energy from the gas was off by 0.38 eV on average (70% of their mean size), and too low in 16. Against seven measured activation energies of eliminations from silanes, halodisilanes and germanes in the gas, r²SCAN+rVV10 with zero-point terms was off by 0.18 eV on average (8%), and missed our mark on the changes between like reactions (0.28 eV off, or about 100% of their mean size). On those molecules ωB97M-V (7%) and CCSD(T) (5%) met our marks. The highest step of one atom's removal didn't predict the measured activation energies of eight whole etches of Si and SiO₂, and missed our mark. Three of those, all by halogens or their atoms, had a stage for which no path to a stable product was found, and the other five were off by 0.8 eV on average (about 80%). These checks, and any counts of repeated searches, are from calculations in our DFT code, another code. The quickest 26 of 28 steps that were searched afresh in both codes had the same sort of outcome, though in one a search found only a part of the path. Their r²SCAN+rVV10 barriers and other energies differed by a mean 0.018 eV (under 2%), and by at most 0.05 eV but for two reaction energies (0.13 and 0.28 eV), whose searches probably found different products. The other 2 weren't compared.", "In a random 44 steps with a whole barrier, a harder search from another seed moved that by a mean 0.04 eV (3%), and lowered no highest saddle by over 0.05 eV, but in two it found only a barrier 0.3 or 0.5 eV (5 or 48%) higher. Of eight with a partial or stray path, it lowered one by 1.05 eV (75% of those barriers' mean). Of 11 with no barrier, it gave a saddle in one. ", "Energies are electronic ones, extrapolated to no smearing, with no zero-point, thermal or entropy terms and no spin–orbit coupling. They hold for this slab and coverage, and the slab's size wasn't varied for this case."], "doubts": ["In this step both of the molecule's halves form new bonds. A step in which one atom is taken and the rest escapes as a radical wasn't searched, and may be easier.", "This is one patch of 1.2 nm² of one glass, whose sites differ from each other and from other patches'. Its top has tetrahedra that share an edge, which may be unusually reactive."], "reacting_bonds": {"mechanism_searched": "The reacting Si atom gains F, and the N atom from which it parts gains ClF₂.", "where_the_product's_search_began": "directly", "bonds_to_form": ["Si62–F98", "N68–Cl96"], "bonds_to_break": ["F98–Cl96", "Si62–N68"]}, "outcome": "No path for this step was found, so the barrier is unknown. The search ended thus: “The search with the potential found no path.” The product is the lowest that a separate search with the potential found, relaxed by DFT.", "values": [{"quantity": "barrier", "definition": "No path was found.", "eV": null}, {"quantity": "reaction energy", "definition": "The energy of the surface after the step less that of the reactants apart. It's negative where the step releases energy.", "eV": {"r²SCAN+rVV10": 0.2, "HSE06-D3(BJ)": 0.45, "rev-vdW-DF2": 0.3, "RPBE": 1.48}, "agreement": "The slab's 3 methods with dispersion agree on the sign, and span 0.25 eV, or 125% of r²SCAN+rVV10's value. RPBE, without dispersion, has the same sign as r²SCAN+rVV10.", "zero_point_term_to_add_eV": {"r²SCAN+rVV10": 0.04}}], "states": {"about": "All of these are r²SCAN+rVV10's, unless a key names another method. An atom's number is its place in the cell, and a bonded neighbour is any atom within about 1.3 times the sum of the covalent radii, which at a saddle can be a mere contact. Energies count from the surface before the step, with any arriving gas far away. Stiff vibrations are the harmonic ones above 1300 cm⁻¹, of the atoms around the reacting bonds alone. A slab's gap and edges are those of the whole thin slab at its k-points, surface states and underside included, so they aren't the material's own. Where a molecule has no bound empty level, its LUMO is a state of its box. The dipole is the whole cell's, and is positive where its positive end is on top. Bader's charges are from VASP's smooth valence density, in basins that critic2 found, and in tests lay up to 0.23 e from those of our DFT code (about 6% of Si's, and 10% of H's). ", "in_order": [{"state": "the surface before the step", "is": "a minimum", "lengths_Å": {"Si62–N68": 1.69}, "stiff_vibrations_per_cm": [3590], "bonded_neighbours_Å": {"Si62": "F92 1.59, N68 1.69, N56 1.80, N48 1.84", "N68": "H87 1.01, Si62 1.69, Si46 1.71"}, "bader_charges_e": {"Si62": 3.12, "N68": -1.99}, "gap_eV": {"r²SCAN+rVV10": 4.04, "HSE06-D3(BJ)": 4.96}, "band_edges_from_the_vacuum_eV": {"r²SCAN+rVV10": {"highest_filled": -6.24, "lowest_empty": -2.2}, "HSE06-D3(BJ)": {"highest_filled": -6.93, "lowest_empty": -1.96}}, "dipole_e_Å": -0.63, "angles_deg": {"Si62–N68–Si46": 113}}, {"state": "the arriving gas", "is": "a molecule of ClF₃", "lengths_Å": {"F98–Cl96": 1.61}, "bonded_neighbours_Å": {"Cl96": "F98 1.61, F97 1.72, F99 1.72", "F98": "Cl96 1.61"}, "bader_charges_e": {"Cl96": 1.3, "F98": -0.36}, "homo_lumo_gap_eV": {"r²SCAN+rVV10": 3.45, "HSE06-D3(BJ)": 5.15}}, {"state": "the surface after the step", "is": "a minimum", "energy_eV": 0.2, "lengths_Å": {"Si62–F98": 1.61, "N68–Cl96": 1.63, "F98–Cl96": 3.12, "Si62–N68": 3.0}, "stiff_vibrations_per_cm": [1383, 3666], "bonded_neighbours_Å": {"Si62": "F98 1.61, F92 1.66, N48 1.90, N54 1.96, N56 1.99", "N68": "H87 1.00, Cl96 1.63, Si46 1.77", "Cl96": "N68 1.63, F99 1.77, F97 1.86", "F98": "Si62 1.61"}, "bader_charges_e": {"Si62": 3.11, "N68": -1.26, "Cl96": 0.98, "F98": -0.83, "sum over the atoms from the gas": -0.92}, "gap_eV": {"r²SCAN+rVV10": 3.48, "HSE06-D3(BJ)": 4.51}, "band_edges_from_the_vacuum_eV": {"r²SCAN+rVV10": {"highest_filled": -6.83, "lowest_empty": -3.35}, "HSE06-D3(BJ)": {"highest_filled": -7.52, "lowest_empty": -3.02}}, "dipole_e_Å": -1.14, "other_bonds_since_the_reactants": "N54–Si62 formed"}]}, "structures": {"about": "Positions in Å of the reacting groups and the atoms that hold them, with the vacuum along +z. The minima and saddles are r²SCAN+rVV10's. The slab is periodic in its plane, so two bonded atoms may be printed a cell apart.", "the surface before the step": "Si46 7.83 -0.53 11.52; N48 7.79 2.45 11.42; N54 4.64 3.80 11.64; N56 4.75 1.27 12.22; Si62 6.47 1.75 12.49; N68 7.38 0.38 12.89; H87 7.42 -0.08 13.78; F92 6.31 2.78 13.69", "the surface after the step": "Si46 7.86 -0.50 11.52; N48 7.72 2.47 11.46; N54 4.56 3.79 11.79; N56 4.71 1.39 12.19; Si62 6.11 2.78 12.43; N68 7.68 0.31 13.08; H87 7.55 1.29 13.25; F92 6.62 4.31 12.85; Cl96 7.78 -0.32 14.58; F97 5.96 -0.67 14.74; F98 6.25 2.33 13.96; F99 9.50 0.01 14.78"}, "run_times": ["search for the lowest product with the learned potential PET-MAD and D3(BJ), 2 runs (99 atoms): 375 to 575 s each on 16 vCPUs (AMD EPYC).", "search for the step's paths with the learned potential PET-MAD and D3(BJ), 2 runs (99 atoms): 3,683 to 5,900 s each on 16 vCPUs (AMD EPYC, Intel Xeon).", "starts for a second search with the learned potential PET-MAD and D3(BJ), 2 runs (99 atoms): 366 to 605 s each on 8 vCPUs (AMD EPYC).", "searches for saddles and their ends with a learned potential, and not DFT, 2 runs (99 atoms): 211 to 264 s each on one shared H100.", "r²SCAN+rVV10 relaxation in VASP, with the learned potential PET-MAD choosing the steps (95 atoms): 328 s on 16 vCPUs (AMD EPYC).", "r²SCAN+rVV10 single point in VASP, after a rough start in RPBE, 12 runs (95 to 99 atoms): 163 to 1,069 s each on 32 vCPUs (AMD EPYC, Intel Xeon).", "r²SCAN+rVV10 relaxation of a molecule in VASP, with the learned potential PET-MAD choosing the steps (4 atoms): 225 s on 8 vCPUs (Intel Xeon).", "r²SCAN+rVV10 single point of a molecule in VASP, after a rough start in RPBE (4 atoms): 160 s on 8 vCPUs (AMD EPYC).", "r²SCAN+rVV10 relaxation in VASP, with the learned potential PET-MAD choosing the steps, 7 runs (95 to 99 atoms): 179 to 1,900 s each on 32 vCPUs (AMD EPYC, Intel Xeon).", "rev-vdW-DF2 single point of a molecule in VASP, after a rough start in RPBE (4 atoms): 90 s on 8 vCPUs (AMD EPYC).", "RPBE single point of a molecule in VASP, after a rough start in RPBE (4 atoms): 54 s on 8 vCPUs (AMD EPYC).", "HSE06-D3(BJ) single point of a molecule in VASP, after a rough start in RPBE (4 atoms): 32 s on 8 vCPUs (AMD EPYC).", "rev-vdW-DF2 single point in VASP, after a rough start in RPBE, 6 runs (95 to 99 atoms): 136 to 364 s each on 16 vCPUs (AMD EPYC, Intel Xeon).", "RPBE single point in VASP, after a rough start in RPBE, 6 runs (95 to 99 atoms): 107 to 428 s each on 16 vCPUs (AMD EPYC, Intel Xeon).", "HSE06-D3(BJ) single point in VASP, after a rough start in RPBE, 6 runs (95 to 99 atoms): 195 to 3,355 s each on 32 vCPUs (AMD EPYC, Intel Xeon).", "r²SCAN+rVV10 force constants by finite differences in VASP, 6 runs (95 to 99 atoms): 1,210 to 3,251 s each on 32 vCPUs (AMD EPYC, Intel Xeon).", "r²SCAN+rVV10 force constants by finite differences in VASP (4 atoms): 661 s on 8 vCPUs (AMD EPYC).", "r²SCAN+rVV10 search for saddles and their ends in VASP, with the learned potential PET-MAD choosing the steps (99 atoms): 54,692 s on 32 vCPUs (Intel Xeon).", "search for open lines to the bond with the learned potential PET-MAD and D3(BJ) (99 atoms): 773 s on 16 vCPUs (Intel Xeon).", "search for an intact product with the learned potential PET-MAD and D3(BJ) (99 atoms): 478 s on 16 vCPUs (Intel Xeon)."]}